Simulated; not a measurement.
{"material": "amorphous Si₄₉C₂₃N₁₉H₉ at 2.643 g/cm³", "nominal_atomic_percent": {"C": 23.0, "H": 9.0, "N": 19.0, "Si": 49.0}, "how_its_cells_were_made": "Learned potentials (NEPs) cooled 6 melts of about 107 atoms (starting temperature 3600 to 4000 K) at 8.2 to 35 K/ps, at the stated density. Of several coolings of each, the amorphous one of lowest energy was annealed by the learned potential PET-MAD. The amorphous ones were 1 from NEP89 and 5 from the NEP fitted to PBEsol. VASP, in r²SCAN+rVV10 without spin, then relaxed each glass's atoms at 0 K. Springs hindered gas molecules from forming while it was hot. The density is an input. So fast a quench leaves far more dangling bonds than a real film has, and the composition may really crystallise or unmix.", "cell": "Number 4 of 6. One cell's values scatter about the glass's.", "atoms_in_the_cell": {"C": 24, "H": 10, "N": 20, "Si": 52}, "structure": {"method": "A learned potential's quench, last relaxed in r²SCAN+rVV10 by our DFT code.", "cubic_cell_side_angstrom": 10.86, "positions_angstrom": {"C": [[10.77, 3.89, 4.06], [3.06, 7.98, 2.16], [8.78, 9.14, 2.16], [2.35, 2.03, 4.47], [9.2, 0.61, 0.31], [1.47, 6.66, 8.37], [10.56, 8.07, 10.6], [8.21, 1.4, 6.06], [1.98, 3.52, 9.44], [2.71, 8.86, 10.25], [10.15, 4.97, 9.85], [4.22, 4.31, 0.67], [0.09, 7.06, 3.05], [1.28, 0.68, 10.49], [8.57, 1.25, 3.02], [6.24, 9.94, 0.06], [4.83, 4.93, 5.38], [4.34, 0.8, 9.4], [4.35, 8.66, 8.15], [2.07, 4.3, 6.41], [1.75, 5.95, 0.54], [2.66, 5.11, 3.35], [4.3, 5.41, 8.37], [1.63, 9.69, 4.29]], "H": [[5.87, 9.43, 5.9], [9.7, 8.53, 8.0], [8.18, 7.32, 9.4], [4.55, 0.34, 4.31], [4.88, 9.04, 3.61], [6.14, 6.03, 10.39], [8.34, 7.02, 6.47], [6.53, 6.96, 8.2], [6.39, 10.17, 2.77], [0.04, 8.15, 5.8]], "N": [[4.88, 2.61, 3.07], [6.37, 7.58, 2.24], [0.14, 0.63, 5.8], [10.37, 0.51, 8.21], [3.0, 0.4, 2.17], [10.47, 3.16, 7.28], [0.75, 9.68, 1.64], [2.35, 7.11, 5.7], [6.14, 4.7, 2.59], [6.5, 2.12, 0.71], [10.58, 5.82, 5.84], [1.66, 9.33, 7.24], [8.92, 3.43, 1.64], [4.3, 2.61, 6.88], [0.31, 0.99, 2.75], [7.28, 0.75, 9.15], [8.68, 6.23, 1.31], [1.76, 2.99, 1.61], [2.14, 1.3, 7.54], [8.34, 5.99, 3.97]], "Si": [[8.23, 5.18, 9.22], [7.37, 6.15, 2.47], [4.73, 7.64, 3.04], [3.17, 7.29, 0.36], [4.58, 9.74, 6.59], [7.09, 1.53, 7.61], [2.35, 4.12, 0.37], [9.93, 10.76, 1.97], [0.94, 0.07, 7.26], [9.25, 2.99, 3.37], [1.03, 0.67, 4.32], [5.39, 6.76, 5.31], [8.95, 4.72, 0.45], [9.78, 7.65, 1.52], [4.85, 1.07, 7.52], [2.53, 1.6, 9.27], [0.02, 3.42, 9.09], [1.08, 9.54, 10.84], [8.18, 1.86, 1.3], [4.31, 5.38, 2.31], [3.78, 1.31, 3.48], [5.11, 4.18, 7.11], [8.67, 9.07, 4.09], [4.47, 9.69, 9.78], [8.13, 0.39, 4.53], [6.88, 9.2, 1.74], [2.67, 2.51, 6.31], [0.49, 6.42, 10.03], [5.97, 0.91, 10.37], [7.71, 7.16, 5.13], [0.24, 4.16, 6.0], [2.47, 4.96, 8.18], [1.58, 1.24, 1.47], [8.0, 10.36, 10.1], [5.73, 3.75, 4.16], [5.13, 7.03, 7.68], [9.16, 8.47, 9.39], [5.47, 3.25, 1.54], [9.91, 1.54, 6.83], [10.45, 1.22, 9.85], [10.1, 5.73, 4.12], [0.11, 8.58, 4.2], [2.99, 5.46, 5.17], [0.83, 6.9, 6.59], [1.76, 6.52, 2.38], [2.26, 9.63, 2.52], [2.58, 8.9, 5.69], [7.77, 3.19, 5.28], [1.65, 3.5, 3.31], [2.49, 8.33, 8.47], [7.37, 3.85, 7.52], [4.71, 5.67, 10.27]]}}, "density": {"method": "It's an input.", "g_per_cm3": 2.64}, "pressure": {"method": "The static pressure at that density, in r²SCAN+rVV10 by our DFT code.", "known_error": "It was within 1.5 GPa of VASP's in 19 films. It depends on the quench, and isn't a prediction of a deposited film's stress.", "gpa": -7.2}, "thermal_conductivity": {"method": "Calculated by the harmonic theory of Allen and Feldman, in r²SCAN+rVV10 without spin, by our plane-wave PAW DFT code. That relaxed the cell's atoms again at its volume, to 0.003 eV/Å, and found its force constants by perturbation theory, at 500 eV and the k-point (¼, ¼, ¼). They were interpolated to 4×4×4 wavevectors. The long-ranged forces of the Born charges are left out in this cell, where the filled and empty levels at that k-point, which may be a defect's, lie within 0.5 eV, and the levels there are smeared by 0.05 eV. A mode's diffusivity sums its couplings to the others by the heat flux, and we gave that sum's delta function a Gaussian's standard deviation of 1.6 meV, which is four spacings of the lower half of the modes. The modes have Bose–Einstein statistics, and the structure is frozen at every temperature. Anharmonicity, the long free paths of sound waves, any electrons' heat and a film's interfaces are left out.", "known_error": "It failed its check, and can read far too low. For 17 films of silicon nitride, silicon and carbon at room temperature, it gave a median 0.7 of the measured value, and 0.4 to 1.0 for eight in ten. It told them apart no better than one constant does. Hydrogenated silicon came out at a third of the measured value, and a bulk diamond-like carbon at under a tenth. Three carbon films read 0.8 to 1.5 at room temperature, and 0.4 to 0.9 at 100 K.", "cautions": ["Some of these results are doubtful; see the notes after them."], "at_300_k_w_per_m_k": 1.11, "along_x_y_and_z_at_300_k_w_per_m_k": [0.907, 1.21, 1.21], "by_temperature_w_per_m_k": {"100 K": 0.468, "150 K": 0.719, "200 K": 0.897, "250 K": 1.02, "300 K": 1.11, "400 K": 1.22, "500 K": 1.28, "600 K": 1.31}, "notes_on_the_results": {"cautions": ["In this cell, halving or doubling the Gaussian changes the value at 100 K by 20%."]}}, "run_times": ["r²SCAN+rVV10 relaxation, perturbation theory and Allen–Feldman sums in our DFT code (106 atoms): 473 s on 16 vCPUs (AMD EPYC)."]}